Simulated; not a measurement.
{"formula": "Th2S3", "space_group": "Pnma", "property": "relaxed structure and ground state", "method": {"name": "r²SCAN+D4", "program": "dft", "in_general": "The crystal is relaxed with density functional theory in a plane-wave PAW code, using r²SCAN+D4, with spin. That is r²SCAN, a meta-GGA functional, with the D4 correction for dispersion forces. DFT starts from a learned potential's guess (PET-MAD or PET-OMat) where that lies near the starting structure, and from the starting structure too where the guess goes far. A few collinear magnetic orders are tried wherever a moment survives, and the relaxation keeps the starting symmetry unless such an order lowers it. All this is at 0 K, for perfectly ordered crystals, without zero-point energy, spin–orbit coupling or a Hubbard U. D4 adds an attraction between pairs of atoms, whose strength goes by their elements, their numbers of neighbours and their estimated charges, and a term for triples. For many elements the pairs' strength can change abruptly with the number of neighbours, which put steps of up to 40 meV per atom in the energies of their measured crystals as we scaled the cells. Such steps turned up with Be, Na, Mg, K, Ca, Cr, Mn, Fe, Co, Ni, Rb, Sr, Tc, Ru, Pd, In, Sn, Cs, Ba, Eu, Re, Os, Tl and Pb, though seldom with some of them. Smaller ones, of up to about 7 meV per atom, also turned up with some of the other elements, most often Mo and W.", "caveats": ["The ground state's runs didn't search the filling of the open d or f shell, so a state of lower energy, perhaps with a gap, may have been missed."]}, "notes": ["Thorium has no stable isotope, so this crystal is radioactive."], "values": {"volume_Å3_per_atom": 23.24, "density_g_per_cm3": 8.01, "formation_energy_eV_per_atom": -2.262, "band_gap_eV": 0.0, "magnetic_order": "ferromagnetic", "net_spin_moment_μB_per_formula_unit": 0.3, "largest_atomic_spin_moment_μB": 0.06}, "structure": {"cell": {"a": 10.853, "b": 3.923, "c": 10.917}, "sites": [["Th", "4c", 0.0183, 0.25, 0.1839], ["Th", "4c", 0.1958, 0.25, 0.514], ["S", "4c", 0.1242, 0.25, 0.9442], ["S", "4c", 0.2805, 0.25, 0.2031], ["S", "4c", 0.4473, 0.25, 0.8765]], "relaxed_in": "r²SCAN+D4", "starting_structure": "a calculated one from the Materials Project", "before_relaxation": {"space_group": "Pnma", "cell": {"a": 10.877, "b": 3.933, "c": 10.972}, "sites": [["Th", "4c", 0.0184, 0.25, 0.1841], ["Th", "4c", 0.1953, 0.25, 0.5145], ["S", "4c", 0.1241, 0.25, 0.9446], ["S", "4c", 0.2811, 0.25, 0.2023], ["S", "4c", 0.4469, 0.25, 0.8764]]}}, "notes_on_the_results": {"notes": ["Relaxed Th₂S₃: space group Pnma, 20 atoms in the primitive cell, 23.24 Å³ per atom, 8.01 g/cm³", "Neighbours: Th1 has 7 S (1 at 2.85, 4 at 2.86 and 2 at 2.90 Å) and 2 Th at 3.92 Å. Th2 has 8 S (7 at 2.86 to 2.95 and 1 at 3.52 Å). S1 has 5 Th (3 at 2.86 and 2 at 2.87 Å). S2 has 5 Th (1 at 2.85, 3 at 2.86 and 1 at 3.52 Å). S3 has 5 Th (2 at 2.90, 2 at 2.92 and 1 at 2.95 Å).", "Formation energy: −2.262 eV per atom, from fcc Th (space group Fm-3m) and orthorhombic S₈ (space group Fddd).", "Magnetism: undecided, since the lowest states are too close to rank with confidence. One has no moments, and the results here are for another, which is ferromagnetic, with a net moment of 0.30 μB per formula unit (μ₀M = 0.031 T). The pairs that S bridges at over 140° are Th–S–Th at 5.62 to 5.68 Å (154 to 165°). The moments within atomic spheres, whose radii are about 0.4 of each atom's shortest bond and so grow with it, are Th1 0.06, Th2 0.04 μB. DFT often gives a metal weak moments that the real one lacks, so these may not be real.", "No state is clearly lower than this one, of those found from eight collinear starts. On the structure relaxed from parallel spins, rougher runs with fewer k-points give the states these energies in meV per Th: parallel, 0; no moments, +3.4. With the full k-points, and relaxed only where that promised a gain, the best other state lies 2.4 meV per Th higher. One rougher run, whose opposed spins are slight within the atomic spheres, ended 3.2 meV per Th above parallel spins, and isn't counted among the other states.", "Band gap (r²SCAN+D4): none, so it is a metal. The density of states at the Fermi level, averaged over about 0.1 eV, is 0.43 per eV per atom. Its spin polarisation is 22%, in favour of the minority spin."]}, "run_times": {"this_calculation": ["r²SCAN+D4 single point, 2 runs (20 atoms): 30 s (84 k-points, light settings) and 51 s (24 k-points, spin-polarised) on 4 vCPUs (Intel Xeon).", "r²SCAN+D4 single point, 9 runs (20 atoms): from 14 s to 2.0 min (both of those: 84 k-points, spin-polarised, light settings) on 16 vCPUs, summing to 7.8 min.", "r²SCAN+D4 relaxation, 2 runs (20 atoms, 90 k-points, 6 steps): 16 s and 1.9 min (spin-polarised) on 16 vCPUs.", "r²SCAN+D4 single point, 2 runs (20 atoms, 84 k-points, spin-polarised, light settings): 56 s to 3.1 min each on 16 vCPUs (Intel Xeon).", "r²SCAN+D4 single point with band energies (20 atoms, 216 k-points, bands at 120 k-points, spin-polarised): 69 s on 16 vCPUs (AMD EPYC).", "Together these used 4.1 vCPU-hours."]}}